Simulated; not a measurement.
{"formula": "Zr5Si2As", "space_group": "I4/mcm", "property": "relaxed structure and formation energy", "method": {"name": "r²SCAN", "program": "dft", "known_error": "On alloys and other crystals with few anions or none in our tests, it missed measured formation enthalpies by 0.05 eV per atom and volumes by 1.5% on average. Its competing phases and elements may have used any of our builds. Put on one zero, their energies agreed within 0.13 meV per atom in nine of ten, but about one magnetic run in fifty ended in another state."}, "notes": ["A learned potential took the relaxation's first steps, and DFT finished it. No distortion of lower symmetry was looked for, except any that an order of spins or orbitals brings, so the crystal may be unstable against one.", "The hull is built from a list of measured and predicted phases of these elements, in the same method. Most of those were relaxed by a learned potential and then loosely by DFT, which in a few left the potential's cell as it was.", "In our tests the cohesive energies of 22 transition metals missed by 0.4 eV per atom on average, and a compound carries its elements' errors in proportion.", "The states at the Fermi level are averaged over about 0.1 eV.", "A label such as Zr1 counts that element's sites, in the structure's order.", "The formation energy is relative to ω-Zr (lower in r²SCAN than its usual form), diamond Si and black As (not its usual form).", "Our list of phases has no other structure of this formula, so none was compared."], "structure": {"cell": {"a": 6.964, "c": 12.623}, "sites": [["Zr", "4c", 0, 0, 0], ["Zr", "16l", 0.1657, 0.6657, 0.1462], ["Si", "8h", 0.3717, 0.8717, 0], ["As", "4a", 0, 0, 0.25]], "relaxed_in": "r²SCAN", "before_relaxation": {"source": "a calculated one from the Alexandria database", "space_group": "I4/mcm", "cell": {"a": 6.988, "c": 12.606}, "sites": [["Zr", "4c", 0, 0, 0], ["Zr", "16l", 0.1653, 0.6653, 0.1467], ["Si", "8h", 0.3713, 0.8713, 0], ["As", "4a", 0, 0, 0.25]]}}, "values": {"formation_energy_eV_per_atom": -0.956, "energy_above_hull_meV_per_atom": 21, "cohesive_energy_eV_per_atom": 6.04, "band_gap_eV": 0.0, "states_at_fermi_level_per_eV_per_atom": 0.8, "unenhanced_sommerfeld_coefficient_mJ_per_K2_per_mol_of_atoms": 1.89, "density_g_per_cm3": 6.37, "volume_Å3_per_atom": 19.13, "magnetic_order": "none", "dimensions_of_bonding": 3, "is_polar": false, "nearest_neighbours_Å": {"Si–Si": 2.53, "Zr–Si": 2.74, "Zr–As": 2.91}, "neighbours": {"Zr1": "4 Si at 2.74 Å, 2 As at 3.16 Å and 8 Zr at 3.19 Å", "Zr2": "3 Si (1 at 2.74 and 2 at 2.77 Å), 2 As at 2.91 Å and 11 Zr at 3.10 to 3.69 Å", "Si": "1 Si at 2.53 Å and 8 Zr (4 at 2.74 and 4 at 2.77 Å)", "As": "10 Zr (8 at 2.91 and 2 at 3.16 Å)"}, "lowest_mixture_of_other_formulas": [{"formula": "Zr3Si2", "space_group": "P4/mbm", "share_of_atoms": 0.469, "formation_energy_eV_per_atom": -0.928, "structure_is_from": "the Materials Project"}, {"formula": "Zr7As4", "space_group": "C2/m", "share_of_atoms": 0.344, "formation_energy_eV_per_atom": -1.126, "structure_is_from": "the Materials Project"}, {"formula": "Zr2Si", "space_group": "I4/mcm", "share_of_atoms": 0.188, "formation_energy_eV_per_atom": -0.827, "structure_is_from": "the Materials Project"}], "energy_above_that_mixture_meV_per_atom": 21}, "notes_on_the_results": {"notes": ["The relaxed crystal is itself among the listed phases, one from Alexandria.", "No lower state came from starting with parallel or opposed spins."]}, "run_times": {"relaxation_and_ground_state": ["The learned potential PET-MAD, first guess at the structure, which DFT may not use (16 atoms): 14 s on 4 vCPUs (AMD EPYC).", "r²SCAN single point, 9 runs (16 atoms): from 12 s (5×5×5 k-mesh, light settings) to 32 s (5×5×5 k-mesh, spin-polarised, light settings) on 4 vCPUs (AMD EPYC), summing to 3.7 min.", "r²SCAN single point, 4 runs (spin-polarised, light settings): from 14 s (16 atoms, 5×5×5 k-mesh) to 26 s (32 atoms, 64 k-points) on 16 vCPUs (AMD EPYC), summing to 73 s.", "r²SCAN relaxation (16 atoms, 147 k-points, 6 steps): 10 s on 16 vCPUs (AMD EPYC).", "r²SCAN single point with band energies (16 atoms, 144 k-points, bands at 90 k-points): 12 s on 16 vCPUs (AMD EPYC).", "Together these used 41 vCPU-minutes."]}}